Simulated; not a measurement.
{"formula": "MgAl2O4", "space_group": "Fd-3m", "property": "a dopant's or impurity's charge states, levels and formation energy", "of": {"defect": "F on O's site"}, "series": ["Guests on O's site in MgAl2O4 (Fd-3m)", "F on O's site in different crystals"], "results": {"r²SCAN": {"method": {"name": "r²SCAN supercell at one k-point, searched from several starting structures in PBEsol, corrected for its size, and set against HSE06's band edges, with the energies of the states that are stable or nearly so from a larger supercell of 182 atoms", "program": "VASP 6.6.1 for the supercells and the alignment of the band edges, and our DFT code for the host's permittivities, gap in HSE06 and competing phases, with our own scripts for the search, the relaxations and the size correction", "known_error": "As it's run here, 16 levels of single donors were 0.12 eV from measured ones on average, or 39% of their mean depth. It gave no value for 4 more, which may be the harder ones. The tests of the method as it's run here weren't blind: the calculation, and our rules for which values count, were refined after results on those cases had been seen, though nothing was fitted to them. With earlier builds and no larger supercell, a blind test missed our pass mark on 20 donors, whose depths were 0.15 eV from measured ones on average (75% of the mean depth). Formation energies were checked only for 8 interstitial 3d metals in Si, and were 0.43 eV (16%) from measured ones on average, and mostly too low.", "formation_energies": "They are VASP's, all lowered by 0.10 eV, which is our DFT code's difference from it on single points at a charge of +1, each with its own elements. That is because VASP's PAW files here are lighter."}, "values": {"host_band_gap_in_HSE06_eV": 7.18, "stable_charges": [1, -1], "further_charges_may_be_stable": true, "transition_levels": [{"charges": "+1/-1", "above_valence_band_eV": 6.96, "below_conduction_band_eV": 0.22}], "formation_energy_with_fermi_level_at_valence_band_top_eV": {"+1": -3.87, "-1": 10.05}, "formation_energy_with_fermi_level_in_mid_gap_eV": -0.28, "growth_for_these_energies": {"favours_the_defect": "most", "chemical_potentials_from_elements_at_0_K_eV": {"F": -5.4, "O": -5.51}, "in_equilibrium_with": ["elemental Al", "solid Al₂O₃ from the Materials Project", "solid MgF₂ from the Materials Project"]}}, "bader_charges": {"method": "Bader's partition of r²SCAN's density in our DFT code, on VASP's structures and spins, in units of e. They are usually much smaller than formal charges.", "by_the_cell's_charge": {"+1": {"guest": -0.95, "atom_that_it_replaces": -1.73, "nearest_neighbours": [{"element": "Mg", "count": 1, "mean_charge": 1.75, "in_the_perfect_crystal": 1.75}, {"element": "Al", "count": 3, "mean_charge": 2.6, "in_the_perfect_crystal": 2.59}]}, "−1": {"guest": -1.02, "atom_that_it_replaces": -1.73, "nearest_neighbours": [{"element": "Mg", "count": 2, "mean_charge": 1.73, "in_the_perfect_crystal": 1.75}, {"element": "Al", "count": 2, "mean_charge": 2.56, "in_the_perfect_crystal": 2.59}, {"element": "O", "count": 2, "mean_charge": -1.72, "in_the_perfect_crystal": -1.73}]}}}, "second_code": {"method": "Our DFT code repeated the stable states in r²SCAN as single points on VASP's structures and spins, with its own PAW files and its own energies of the elements. It then searched each for a lower electronic state, with the spin free and the atoms held. The structures, the band edges, any change in a larger supercell and any hydrogen-like estimate are taken from the first calculation, so those aren't checked.", "formation_energy_from_the_elements_in_mid_gap": {"VASP_eV": -0.07, "dft_eV": -0.17}, "search_by_charge": {"+1": "It found no state more than 0.05 eV lower.", "−1": "It found no state more than 0.05 eV lower."}}}, "HSE06": {"method": {"name": "HSE06 supercell at one k-point, with the atoms relaxed from where r²SCAN left them after a search in PBEsol, and corrected for its size, with r²SCAN's changes of energy in a larger supercell of 182 atoms", "program": "Our DFT code, after the semilocal runs in VASP 6.6.1, with our own scripts for the search, the relaxations and the size correction", "known_error": "As it's run here, 19 levels of single donors were 0.10 eV from measured ones on average, or 32% of their mean depth. It gave no value for 1 more, which may be the harder ones. The tests of the method as it's run here weren't blind: the calculation, and our rules for which values count, were refined after results on those cases had been seen, though nothing was fitted to them. With an earlier build of VASP, no larger supercell and the atoms held, a blind test missed our pass mark on 20 donors, whose depths were 0.13 eV from measured ones on average (59% of the mean depth)."}, "values": {"host_band_gap_eV": 7.18, "stable_charges": null, "transition_levels": [{"charges": "+1/-1", "above_valence_band_eV": null, "below_conduction_band_eV": null}]}}, "DD-RSH-CAM": {"method": {"name": "DD-RSH-CAM supercell at one k-point, with the atoms relaxed from where r²SCAN left them after a search in PBEsol, and corrected for its size, with r²SCAN's changes of energy in a larger supercell of 182 atoms", "program": "Our DFT code, after the semilocal runs in VASP 6.6.1, with our own scripts for the search, the relaxations and the size correction", "known_error": "As it's run here, 20 levels of single donors were 0.15 eV from measured ones on average, or 50% of their mean depth, and mostly too deep. The tests of the method as it's run here weren't blind: the calculation, and our rules for which values count, were refined after results on those cases had been seen, though nothing was fitted to them. With an earlier build of VASP, no larger supercell and the atoms held, a blind test missed our pass mark on 17 donors, whose depths were 0.19 eV from measured ones on average (79% of the mean depth)."}, "values": {"host_band_gap_eV": 9.23, "stable_charges": null, "transition_levels": [{"charges": "+1/-1", "above_valence_band_eV": null, "below_conduction_band_eV": null}]}}}, "formation_energy_from_the_elements_in_mid_gap": {"about": "The guest comes from its element at 0 K, and any atom that it replaces returns to its own, so no compound limits their chemical potentials. The Fermi level is in the middle of HSE06's gap, and each method has its own lowest charge there. The elements have r²SCAN's structures and magnetic orders in each method, but for weak moments and moves worth under 0.05 eV, and any change that r²SCAN found in a larger supercell is added in each. Unless it's noted otherwise, the r²SCAN and rev-vdW-DF2 values are VASP's, shifted by our DFT code's difference from it on single points in r²SCAN. The HSE06 value comes from the same code and supercells as its levels, with no dispersion forces. The rev-vdW-DF2 value comes from single points in VASP on r²SCAN's structures and spins, at each charge within 0.5 eV of the lowest in r²SCAN. HSE06's and rev-vdW-DF2's formation energies haven't been checked against measurements.", "r²SCAN": {"program": "VASP, shifted towards our DFT code", "charge": 1, "energy_eV": -0.17}, "HSE06": {"program": "our DFT code", "charge": 1, "energy_eV": -0.14, "by_charge_with_fermi_level_at_valence_band_top_eV": {"+1": -3.73}}, "rev-vdW-DF2": {"program": "VASP, shifted towards our DFT code", "charge": 1, "energy_eV": -0.02}, "agreement": {"on_the_sign": "too near zero to tell", "spread_eV": 0.15, "spread_as_percent_of_the_mean_size": 136}}, "explaining_quantities": {"about": "These are for the first supercell, and the charges that came out stable, except those whose energy is only an estimate. Each functional relaxes from the last one's structure, and stops once it's predicted to gain under 8 meV more (16 in r²SCAN, after its first step), so distances may be a few hundredths of an Å off its own minimum, or still the last one's. One k-point can split bonds that should be equal, by as much as 6% for a soft centre in a narrow gap, and so a splitting of that size doesn't show a real distortion. A guest's move off its site may be false too. Orbitals are Kohn–Sham ones at the supercell's one k-point, which misses the band edges, and count from that functional's own valence-band top with no correction for the cell's charge, so they aren't transition levels. The nearest atoms needn't all be bonded.", "host_band_edges_on_r²SCAN's_structure_with_the_mean_potentials_aligned": {"r²SCAN": {"valence_band_top_eV": 0.0, "conduction_band_bottom_eV": 6.2}, "HSE06": {"valence_band_top_eV": -0.86, "conduction_band_bottom_eV": 6.32}}, "host_static_permittivity_in_r²SCAN_principal_values": [8.0, 8.0, 8.0], "r²SCAN": {"moments_and_shares": "within VASP's atomic spheres", "nearest_atoms_of_the_replaced_atom_Å": {"Al": [1.92, 1.92, 1.92], "Mg": [1.94]}, "by_charge": {"+1": {"no_atom_moved_in_this_functional": true, "nearest_atoms_Å": {"Mg": [1.97], "Al": [2.1, 2.1, 2.1]}, "guest_off_its_site_Å": 0.11, "largest_move_of_a_host_atom_Å": 0.14, "the_cell's_moment_μB": 0, "highest_filled_orbital": {"eV": -0.06, "percent_on_the_guest": 0}, "lowest_empty_orbital": {"eV": 6.75, "percent_on_the_guest": 2}}, "-1": {"no_atom_moved_in_this_functional": true, "nearest_atoms_Å": {"Mg": [2.03], "Al": [2.03, 2.07], "O": [2.23, 2.25]}, "guest_off_its_site_Å": 1.25, "largest_move_of_a_host_atom_Å": 0.23, "the_cell's_moment_μB": 0, "highest_filled_orbital": {"eV": 4.58, "percent_on_the_guest": 13}, "lowest_empty_orbital": {"eV": 7.12, "percent_on_the_guest": 1}}}}, "HSE06": {"moments_and_shares": "Hirshfeld's and Voronoi's, in our DFT code", "nearest_atoms_of_the_replaced_atom_Å": {"Al": [1.92, 1.92, 1.92], "Mg": [1.94]}, "by_charge": {"+1": {"is_settled": false, "no_atom_moved_in_this_functional": true, "nearest_atoms_Å": {"Mg": [1.97], "Al": [2.1, 2.1, 2.1]}, "guest_off_its_site_Å": 0.11, "largest_move_of_a_host_atom_Å": 0.14, "the_cell's_moment_μB": 0, "highest_filled_orbital": {"eV": -0.07, "percent_on_the_guest": 0}, "lowest_empty_orbital": {"eV": 7.77, "percent_on_the_guest": 3}}, "-1": {"is_settled": false, "nearest_atoms_Å": {"Mg": [2.02], "Al": [2.04, 2.07], "O": [2.23, 2.25]}, "guest_off_its_site_Å": 1.26, "largest_move_of_a_host_atom_Å": 0.23, "the_cell's_moment_μB": 0, "highest_filled_orbital": {"eV": 4.88, "percent_on_the_guest": 10}, "lowest_empty_orbital": {"eV": 8.1, "percent_on_the_guest": 1}}}}, "DD-RSH-CAM": {"moments_and_shares": "Hirshfeld's and Voronoi's, in our DFT code", "nearest_atoms_of_the_replaced_atom_Å": {"Al": [1.91, 1.91, 1.91], "Mg": [1.95]}, "by_charge": {"+1": {"is_settled": false, "nearest_atoms_Å": {"Mg": [1.98], "Al": [2.1, 2.11, 2.11]}, "guest_off_its_site_Å": 0.12, "largest_move_of_a_host_atom_Å": 0.15, "the_cell's_moment_μB": 0, "highest_filled_orbital": {"eV": -0.07, "percent_on_the_guest": 0}, "lowest_empty_orbital": {"eV": 9.89, "percent_on_the_guest": 3}}, "-1": {"is_settled": false, "nearest_atoms_Å": {"Mg": [2.0], "Al": [2.04, 2.08], "O": [2.23, 2.25]}, "guest_off_its_site_Å": 1.26, "largest_move_of_a_host_atom_Å": 0.23, "the_cell's_moment_μB": 0, "highest_filled_orbital": {"eV": 5.62, "percent_on_the_guest": 10}, "lowest_empty_orbital": {"eV": 10.22, "percent_on_the_guest": 1}}}}}, "structure": {"host": {"relaxed_in": "r²SCAN", "relaxed_by": "our DFT code", "origin_choice": 2, "cell": {"a": 8.085}, "sites": [["Mg", "8a", 0.125, 0.125, 0.125], ["Al", "16d", 0.5, 0.5, 0.5], ["O", "32e", 0.2636, 0.2636, 0.2636]], "starting_structure": "a measured one from the Crystallography Open Database"}, "defect_in_r²SCAN": {"supercell_vectors_Å": [[-8.085, -4.042, 4.042], [-4.042, 4.042, 8.085], [-4.042, 8.085, -4.042]], "the_16_nearest_atoms_from_the_guest_by_charge_Å": {"+1": [["Mg", -1.14, -1.14, -1.14], ["Al", -0.05, 2.1, -0.05], ["Al", -0.05, -0.06, 2.1], ["Al", 2.1, -0.06, -0.05], ["O", 0.04, 1.81, 1.82], ["O", 1.82, 1.81, 0.04], ["O", 1.82, 0.04, 1.82], ["O", -0.15, 2.07, -1.93], ["O", -1.93, 2.07, -0.15], ["O", -1.93, -0.16, 2.08], ["O", 2.08, -0.16, -1.93], ["O", -0.14, -1.94, 2.08], ["O", 2.08, -1.94, -0.14], ["O", -2.18, 0.07, -2.18], ["O", 0.07, -2.19, -2.18], ["O", -2.18, -2.19, 0.07]], "-1": [["Mg", -1.33, 0.25, -1.3], ["Mg", 0.63, -1.82, 0.66], ["Al", 1.71, 1.05, -0.33], ["Al", -0.37, 1.07, 1.73], ["O", 1.98, -0.92, -0.47], ["O", -0.5, -0.91, 2.0], ["O", 1.54, 1.18, 1.57], ["O", -0.23, -1.01, -2.44], ["O", -2.47, -1.01, -0.2], ["O", 1.81, 0.96, -2.22], ["Al", 1.72, -0.94, -2.33], ["O", -2.26, 0.97, 1.85], ["Al", -0.41, 3.03, -0.38], ["Al", -2.36, -0.94, 1.75], ["O", -0.46, -3.04, -0.43], ["O", 1.59, 2.98, -0.2]]}}}, "notes": {"on all the methods": ["Charges from +1 to −1 were calculated, in a supercell of 84 atoms whose images lie 9.9 Å apart. There, at one mean-value k-point, away from Γ, VASP relaxed 44 defect structures with PBEsol, and then, with r²SCAN, the best at each charge that the defect held. A relaxation stops, often at its first step in the second functional, once it is predicted to gain under 4 meV more in the first or 8 meV in the second (16 after its first step), and that gain is counted. One that runs out of steps may have up to 50 meV left. The size correction (after Kumagai and Oba) uses a static permittivity of 8.0. Of the structures in PBEsol, 28 began from random distortions, at charges of +1, 0 and −1, and twelve of these came to no usable end. Where PBEsol left other forms near the best there, the lowest few were relaxed in r²SCAN too. Last, three in PBEsol began from the best structure of a nearby charge. That stage found no clearly lower state that is counted.", "Only the nearest neighbours are listed, so longer bonds may be left out.", "Every value leaves out spin–orbit coupling, which in r²SCAN hardly changes the host's gap.", "The host was relaxed with its symmetry kept. On a coarser k-mesh that both codes took, VASP's gap with the supercell's PAW files differs from our DFT code's in HSE06 by −0.018 eV (−0.3%), and in DD-RSH-CAM by −0.079 eV (−0.9%). The conduction-band bottom is set by our DFT code's gap, so depths below it from VASP's cells would change by as much against VASP's own.", "DD-RSH-CAM's share of exact exchange comes from the electronic permittivity in r²SCAN, and wasn't made self-consistent. Fitted to the screening in the random-phase approximation on r²SCAN's bands, its inverse range is 1.50 Å⁻¹.", "The search can still miss a lower structure. In 91 settled defects of a random sample, twelve further random starting structures at each charge that they held lowered the least energy at some Fermi level by over 0.1 eV in 11, in r²SCAN's first supercell. The median of those falls was 0.4 eV (17% of the gap), and the largest 1.9 eV. Counting unstable charges too, 27 of 424 states fell by over 0.1 eV. This record's values include no such further random structures.", "To scale any error here, 0.1 eV is 1.4% of this crystal's gap in HSE06. The tests and other runs of ours that the methods' notes cite mostly used earlier builds of the programs."], "on r²SCAN": ["Aligned by the mean electrostatic potential, HSE06's valence-band top lies 0.86 eV below r²SCAN's, and its conduction-band bottom 0.11 eV above r²SCAN's, whose gap is 6.20 eV with the supercell's settings. Unless it is said below, a deep level stays put while those edges move, so its depth changes by that edge's shift.", "With r²SCAN, VASP also relaxed the states that are stable or nearly so in a larger supercell, of 182 atoms whose images lie 12.8 Å apart, and corrected them likewise. That changed their energies by −0.02 eV at +1 and −0.03 eV at −1. The results include those changes, while the structures are the first cell's. Any other charge takes the change of the nearest one that was repeated. Counting from the valence-band top, the first cell alone gave (+1/−1) unsettled at 6.97 eV.", "The level (+1/−1) is where those two charges cross, but the charge 0 may be stable between them, since the search for a trapped electron found, as its lowest, one that has at most a quarter of its orbital on any one atom, and whose depth this method can't give. Such a carrier can still be a small polaron that one atom shares with its neighbours. By r²SCAN or r²SCAN+rVV10, with the self-interaction taken out, most that we examined had over two thirds of their orbital on seven atoms. The charge of −1 may not be stable at all, since the state at a charge of 0 may lie lower.", "At a charge of +1, it has 1 Mg at 1.97 Å and 3 Al at 2.10 Å, where O had 3 Al at 1.92 Å and 1 Mg at 1.94 Å.", "These further numbers aren't settled. A state at a charge of 0 isn't counted, since a carrier might trap itself more deeply. If it is counted, then by r²SCAN's own states, at +1, 0 and −1, (+1/0) lies 0.05 eV inside the conduction band. At a charge of 0 the search for a trapped electron found one that is bound by 0.67 eV, but only 24% of it lies on its leading atom. The distortion that traps the electron costs 2.41 eV, so that its light would peak at 4.10 eV.", "F₂ and O₂ are taken as no richer than at 1000 K and 1 bar, and all else is at 0 K. With the Fermi level less than 3.87 eV above the valence-band top its energy is below zero, so it would form until it had pushed the Fermi level back.", "HSE06 often makes so wide a gap too narrow, by a few tenths of an eV or, in the widest, by over 2 eV, so levels may lie further from one edge or both than is given, and one just inside the true gap may be missed. The edges' error also passes into the formation energies of charged states, and of those with a shallow or localised carrier.", "The chemical potentials rest on energies at 0 K in r²SCAN, by our DFT code, of the elements, the host and any competing phases, each relaxed within its symmetry and searched for lower magnetic states in small cells. Those phases were picked from lists of known and predicted crystals by earlier calculations and learned potentials' estimates, so one may have been missed. Unmeasured cells that seem to be only the host with a little of the guest weren't counted.", "Between the charges +1 and −1 this F's Bader charge changes by only 0.07 e, so the carriers that make that difference probably lie mostly on the host's atoms."], "on HSE06": ["Our DFT code then relaxed the perfect cell and three of the defect's structures in HSE06, on the same lattice. The perfect cell's atoms hardly moved. The valence-band top and the gap of 7.18 eV are HSE06's by our DFT code for the crystal's own cell, whose atoms were relaxed likewise, but on a k-mesh and with its symmetry kept. That hardly changed the gap.", "At each structure's end our DFT code searched for a lower electronic state, with the net spin free. The atoms were held in that search, so it can miss a state that is lower only once they have moved. For the states that count it found none more than 0.03 eV lower.", "With r²SCAN, VASP also relaxed the states that are stable or nearly so in a larger supercell, of 182 atoms whose images lie 12.8 Å apart, and corrected them likewise. That changed their energies by −0.02 eV at +1 and −0.03 eV at −1. HSE06 wasn't run in that cell, and its energies at those charges are given the same changes. Any other charge takes the change of the nearest one that was repeated.", "As the Fermi level rises through the gap, the defect's charge seems to go from +1 to −1. (+1/−1) isn't settled: at a charge of 0, the search for a trapped electron found, as its lowest, one that has at most a quarter of its orbital on any one atom, and whose depth this method can't give. Such a carrier can still be a small polaron that one atom shares with its neighbours. By r²SCAN or r²SCAN+rVV10, with the self-interaction taken out, most that we examined had over two thirds of their orbital on seven atoms. Whatever that state's energy, the charges +1 and −1 cross 6.87 eV above the valence-band top and 0.31 eV below the conduction-band bottom, so the donor level is at least that deep. The charge of −1 may not be stable at all, since the state at a charge of 0 may lie lower.", "Counting from the valence-band top, the study from r²SCAN's energies, in the same gap, has (+1/−1) unsettled at 6.96 eV.", "At a charge of +1, it has 1 Mg at 1.97 Å and 3 Al at 2.10 Å, where O had 3 Al at 1.92 Å and 1 Mg at 1.94 Å.", "The defect's own relaxation in HSE06 gained 0.00 eV at +1 and 0.01 eV at −1.", "These further numbers aren't settled. A state at a charge of 0 isn't counted, since a carrier is held only weakly or loosely, and a distortion that wasn't calculated might trap it. If it is counted, then by HSE06's own states, at +1, 0 and −1, (+1/0) lies 0.01 eV inside the conduction band, and the uncounted state at a charge of 0 misses being stable by 0.32 eV.", "HSE06 often makes so wide a gap too narrow, by a few tenths of an eV or, in the widest, by over 2 eV, so levels may lie further from one edge or both than is given, and one just inside the true gap may be missed."], "on DD-RSH-CAM": ["Our DFT code then relaxed the perfect cell and three of the defect's structures in DD-RSH-CAM, on the same lattice. The perfect cell's atoms moved by up to 0.01 Å, which gained 0.05 eV, and the defect's structures were given the same moves beforehand. The valence-band top and the gap of 9.24 eV are DD-RSH-CAM's by our DFT code for the crystal's own cell, whose atoms were relaxed likewise, but on a k-mesh and with its symmetry kept. That narrowed the gap by 0.02 eV. DD-RSH-CAM's share of exact exchange falls from 100% at short range to 34% at long range, which is the inverse of the crystal's electronic permittivity, and is half way between at 0.3 Å.", "At each structure's end our DFT code searched for a lower electronic state, with the net spin free. The atoms were held in that search, so it can miss a state that is lower only once they have moved. For the states that count it found none more than 0.03 eV lower.", "With r²SCAN, VASP also relaxed the states that are stable or nearly so in a larger supercell, of 182 atoms whose images lie 12.8 Å apart, and corrected them likewise. That changed their energies by −0.02 eV at +1 and −0.03 eV at −1. DD-RSH-CAM wasn't run in that cell, and its energies at those charges are given the same changes. Any other charge takes the change of the nearest one that was repeated.", "As the Fermi level rises through the gap, the defect's charge seems to go from +1 to −1. (+1/−1) isn't settled: at a charge of 0, the search for a trapped electron found, as its lowest, one that has at most a quarter of its orbital on any one atom, and whose depth this method can't give. Such a carrier can still be a small polaron that one atom shares with its neighbours. By r²SCAN or r²SCAN+rVV10, with the self-interaction taken out, most that we examined had over two thirds of their orbital on seven atoms. Whatever that state's energy, the charges +1 and −1 cross 8.38 eV above the valence-band top and 0.86 eV below the conduction-band bottom, so the donor level is at least that deep. The charge of −1 may not be stable at all, since the state at a charge of 0 may lie lower.", "Counting from the valence-band top, the study from r²SCAN's energies, in HSE06's gap of 7.2 eV, has (+1/−1) unsettled at 6.96 eV.", "At a charge of +1, it has 1 Mg at 1.98 Å and 3 Al at 2.11 Å, where O had 3 Al at 1.91 Å and 1 Mg at 1.95 Å.", "The defect's own relaxation in DD-RSH-CAM gained 0.01 eV at +1 and 0.03 eV at −1.", "These further numbers aren't settled. A state at a charge of 0 isn't counted, since a carrier is held only weakly or loosely, and a distortion that wasn't calculated might trap it. If it is counted, then by DD-RSH-CAM's own states, at +1, 0 and −1, the metastable (+1/0) lies 0.57 eV below the conduction-band bottom, and the uncounted state at a charge of 0 misses being stable by 0.29 eV.", "In our tests on oxides of Zn, Cd or main-group metals, DD-RSH-CAM's gap was usually wider than the measured one, in nine of them by 0.7 eV on average. So this gap may be too wide, and levels may lie nearer one edge or both than is given."]}, "run_times": ["HSE06 single point, with a search for lower states, in our DFT code (84 atoms): 163 s on 8 vCPUs (AMD EPYC).", "HSE06 relaxation, with a search for lower states, in our DFT code, 4 runs (84 atoms): 75 to 461 s each on 8 vCPUs (AMD EPYC).", "HSE06 band edges of the host in our DFT code (14 atoms): 12 s on 16 vCPUs (AMD EPYC).", "HSE06 relaxation of the host's own cell in our DFT code (14 atoms): 20 s on 8 vCPUs (AMD EPYC).", "HSE06 band edges of the host in our DFT code (14 atoms): 80 s on 8 vCPUs (Intel Xeon).", "DD-RSH-CAM single point, with a search for lower states, in our DFT code (84 atoms): 335 s on 8 vCPUs (AMD EPYC).", "DD-RSH-CAM relaxation, with a search for lower states, in our DFT code, 4 runs (84 atoms): 302 to 794 s each on 8 vCPUs (AMD EPYC).", "DD-RSH-CAM band edges of the host in our DFT code (14 atoms): 18 s on 16 vCPUs (AMD EPYC).", "DD-RSH-CAM relaxation of the host's own cell in our DFT code (14 atoms): 108 s on 8 vCPUs (Intel Xeon).", "DD-RSH-CAM band edges of the host in our DFT code (14 atoms): 52 s on 8 vCPUs (AMD EPYC).", "HSE06 single point of a reference in our DFT code, 2 runs (2 atoms): 5 to 10 s each on 8 vCPUs (AMD EPYC).", "r²SCAN single point, with a search for lower states, in our DFT code, 3 runs (84 atoms): 37 to 180 s each on 8 vCPUs (AMD EPYC, Intel Xeon).", "r²SCAN single point of a reference in our DFT code, 2 runs (2 atoms): 5 to 12 s each on 8 vCPUs (AMD EPYC)."]}